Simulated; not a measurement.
{"formula": "CsUF6", "space_group": "R-3", "property": "magnetic ordering temperature, exchange couplings and magnons", "method": {"name": "r²SCAN+U (U = 1 eV on uranium) fit to collinear orders' energies, with a classical Monte Carlo", "program": "The DFT code and UppASD 6.0.2", "known_error": "Our tests had too few crystals with such spins to give its error."}, "notes": ["These values belong to the calculated collinear order, which may well not be the real one, and another order would have others.", "The couplings are from the energies of collinear orders, with the relaxed crystal held. 14 runs were made, in cells of up to 32 atoms. The k-meshes have 18 to 50 points.", "The Curie–Weiss temperature is much rougher than an ordering temperature, and can have the wrong sign where couplings compete.", "With the same couplings, quantum spins S would have mean-field and Curie–Weiss temperatures (S + 1)/S times as large as these classical ones.", "With a U the couplings and magnons may still be too strong. Classical spins order too low, which can hide that in the temperature.", "The remaining notes are on the crystal's structure and ground state.", "The ground state's moments on uranium are the spins alone, without the orbital moments that spin–orbit coupling brings. The real moments on uranium, and their order, may be quite different, or they may vanish.", "In our tests on UO₂, CeO₂ and CeF₃, the gap in r²SCAN+U was about 1 to 3 eV too narrow (against the measured gaps in Chen and Kaltsoyannis, J. Phys. Chem. C 126, 11426, 2022; Lukens et al., Chemical Science, 2023; and Itoh et al., Journal of Luminescence, 2009).", "With spin–orbit coupling a gap in r²SCAN+U is usually too narrow, so it needn't be nearer the real one than the gap without.", "r²SCAN+U can choose the wrong magnetic order, or give one to a crystal that really has none."], "caution": "The crystal's structure or ground state is in some doubt; see the notes after the results.", "structure": {"cell": {"a": 8.018, "c": 8.304}, "sites": [["Cs", "3a", 0, 0, 0], ["U", "3b", 0, 0, 0.5], ["F", "18f", 0.0462, 0.2268, 0.6506]], "relaxed_in": "r²SCAN+U (U = 1 eV on uranium)", "starting_structure": "a measured one from the Crystallography Open Database"}, "values": {"curie_temperature_K": null}, "ground_state": {"method": "r²SCAN+U", "program": "dft", "energy_above_hull_meV_per_atom": 0, "magnetic_order": "ferromagnetic", "kind_of_order_is_decided_in_this_method": false}, "notes_on_the_results": {"notes": ["Because of the f moments of U, none of the figures below is given as a value.", "They are fitted to E = −Σ J e·e over pairs of unit vectors, so a positive J favours parallel spins. There are 4 couplings, out to 8.3 Å, which take in those of longer bonds. Of the couplings, 1 is too small to tell from none, and taken as none. The fit misses the energies by 0.00 meV per spin, where those energies span 0.10 meV per spin. The spins are U 1.0 μB, by the orders' net moments. Spin–orbit coupling is left out, and the functional describes the f moments of U badly, so what follows may be far from the truth.", "The chief couplings in meV, each with the first atom's number of such neighbours: U–U +0.02 (6 at 5.39 Å), 0.00 (6 at 7.22 Å), 0.00 (2 at 8.30 Å).", "All of one atom's couplings add up to: U +0.09 meV.", "In the model this order is stable against every small turn, so no spiral, canting or other order lies lower.", "In a classical Monte Carlo (UppASD) it orders at 0.25 K, against 0.36 K in mean field. The Curie–Weiss temperature is +0.36 K.", "Magnons, by UppASD's linear spin-wave theory without anisotropy: their band is 0.38 meV wide, and the stiffness D of ħω = Dq² is 0.84 meV Å², the geometric mean of three principal values that run from 0.58 to 1.0. That is an exchange stiffness A of 0.00 pJ/m.", "The remaining notes are on the crystal's structure and ground state.", "The magnetic order is undecided, since the lowest states are too close to rank with confidence."]}, "run_times": {"this_property": ["r²SCAN+U single point, 12 runs (spin-polarised): from 15 s (16 atoms, 36 k-points) to 38 s (32 atoms, 18 k-points) on 16 vCPUs (AMD EPYC), summing to 5.1 min.", "r²SCAN+U single point, 2 runs (16 atoms, 50 k-points, spin-polarised): 20 to 24 s each on 4 vCPUs (AMD EPYC).", "UppASD, classical Heisenberg Monte Carlo temperature scan with the model's ground state and spin waves (1 spin and 7 couplings per cell, supercells of some thousands of spins): 17 s on 16 vCPUs (AMD EPYC).", "Together these used 89 vCPU-minutes."]}}